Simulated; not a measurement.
{"formula": "LiCuMnO4", "space_group": "Imma", "property": "band gap", "method": {"name": "HSE06, without phonons or spin–orbit coupling", "program": "dft", "known_error": "In our tests on 44 magnetic insulators of 3d metals, HSE06 missed the measured gap, mostly an edge of absorption, by 0.7 eV on average, and was usually too wide."}, "notes": ["The least direct gap is taken within one spin.", "HSE06 can hold up moments and open a false gap in a compound that is really a metal, as many with one d electron or a mixed valence are.", "Coordinates of k are in the reciprocal axes of the conventional cell.", "The remaining notes are on the crystal's structure and ground state.", "r²SCAN+U can choose the wrong magnetic order, or give one to a crystal that really has none."], "structure": {"cell": {"a": 5.724, "b": 5.801, "c": 8.202}, "sites": [["Li", "4e", 0, 0.25, 0.6207], ["Cu", "4a", 0, 0, 0], ["Mn", "4c", 0.25, 0.25, 0.25], ["O", "8h", 0, 0.031, 0.2434], ["O", "8i", 0.2308, 0.25, 0.0203]], "relaxed_in": "r²SCAN+U (U = 1.7 eV on Mn)", "starting_structure": "a calculated one from the Materials Project"}, "values": {"band_gap_eV": 2.05, "gap_type": "between opposite spins", "valence_top_at": "zone-boundary point k = (0, 0, 1)", "conduction_bottom_at": "zone-boundary point k = (0, 0, 1)", "least_direct_gap_eV": 2.24, "least_direct_gap_at": "zone-boundary point k = (0, 0, 1)", "sizes_of_the_largest_moments_within_atomic_spheres_μB": {"Mn": 2.68, "Cu": 1.07, "O": 0.31}}, "ground_state": {"method": "r²SCAN+U", "program": "dft", "energy_above_hull_meV_per_atom": 0, "band_gap_eV": 0.47, "magnetic_order": "ferrimagnetic"}, "notes_on_the_results": {"notes": ["The valence top is in the minority spin, and the conduction bottom in the other."]}, "run_times": {"this_property": ["HSE06 single point with band energies (14 atoms, 48 k-points, bands at 2 k-points, spin-polarised): 23 s on 16 vCPUs (Intel Xeon)."]}}